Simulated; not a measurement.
{"formula": "CeTe2", "space_group": "P4/nmm", "property": "band gap", "method": {"name": "HSE06, without phonons or spin–orbit coupling", "program": "dft", "known_error": "In our tests HSE06 left no gap in two magnets that are measured to have one of about 1 eV or more."}, "notes": ["The calculation keeps the crystal's symmetry, so it could miss a gap that needs orbitals or charges to order, or atoms to pair.", "The remaining notes are on the crystal's structure and ground state.", "r²SCAN leaves the 4f electron of trivalent Ce at the Fermi level, which can make an insulator a metal. A partly filled 4f shell has several states in r²SCAN, and a calculation can end in one that is up to 0.1 eV per atom above the lowest.", "r²SCAN+rVV10 can give a metal moments that are too large, or that the real one lacks, and can choose the wrong order."], "caution": "The crystal's structure or ground state is in some doubt; see the notes after the results.", "values": {"band_gap_eV": 0.0}, "structure": {"origin_choice": 2, "cell": {"a": 4.512, "c": 9.147}, "sites": [["Ce", "2c", 0.25, 0.25, 0.2732], ["Te", "2a", 0.75, 0.25, 0], ["Te", "2c", 0.25, 0.25, 0.6331]], "relaxed_in": "r²SCAN+rVV10", "starting_structure": "a calculated one from the Materials Project"}, "ground_state": {"method": "r²SCAN+rVV10", "program": "dft", "energy_above_hull_meV_per_atom": 6, "band_gap_eV": 0.0, "band_gap_with_spin_orbit_eV": 0.0, "magnetic_order": "antiferromagnetic", "kind_of_order_is_decided_in_this_method": false}, "notes_on_the_results": {"notes": ["The remaining notes are on the crystal's structure and ground state.", "The magnetic order is undecided, since the lowest states are too close to rank with confidence.", "A distortion to a lower symmetry strains the crystal by up to 0.8%, which is averaged out in the structure that is given."]}, "run_times": {"this_property": ["HSE06 single point with band energies, 2 runs (6 atoms, 72 k-points, bands at 6 k-points, spin-polarised): 5.0 to 5.1 min each on 16 vCPUs (AMD EPYC).", "PBEsol+U single point, 2 runs (6 atoms, 16 k-points, spin-polarised): 10 to 12 s each on 4 vCPUs (AMD EPYC).", "PBEsol+U search for the lowest filling of the orbitals (6 atoms, 16 k-points, spin-polarised, light settings): 12 s on 4 vCPUs (AMD EPYC).", "Together these used 2.7 vCPU-hours."]}}